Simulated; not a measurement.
{"formula": "Sc2SnSe4", "space_group": "C2/m", "property": "relaxed structure and formation energy", "method": {"name": "r²SCAN+rVV10", "program": "dft"}, "notes": ["A learned potential took the relaxation's first steps, and DFT finished it. No distortion of lower symmetry was looked for, except any that an order of spins or orbitals brings, so the crystal may be unstable against one.", "The values with spin–orbit coupling rest on a further run, with no atom moved. All the others leave it out.", "The hull is built from a list of measured and predicted phases of these elements, in the same method. Most of those were relaxed by a learned potential and then loosely by DFT, which in a few left the potential's cell as it was.", "In our tests the cohesive energies of 22 transition metals missed by 0.4 eV per atom on average, and a compound carries its elements' errors in proportion.", "A label such as Se1 counts that element's sites, in the structure's order.", "The formation energy is relative to hcp Sc (ferromagnetic in r²SCAN+rVV10, unlike the real metal; the moments lower that metal by about 40 meV per Sc atom), grey Sn and trigonal Se."], "caution": "Some of these results are doubtful; see the notes after them.", "values": {"formation_energy_eV_per_atom": -1.484, "energy_above_hull_meV_per_atom": 64, "cohesive_energy_eV_per_atom": 4.73, "band_gap_eV": 0.29, "gap_is_direct": false, "least_direct_gap_eV": 0.93, "density_g_per_cm3": 4.77, "volume_Å3_per_atom": 26.11, "magnetic_order": "none", "formation_energy_with_spin_orbit_eV_per_atom": -1.479, "band_gap_with_spin_orbit_eV": 0.27, "least_direct_gap_with_spin_orbit_eV": 0.91, "dimensions_of_bonding": 3, "is_polar": false, "nearest_neighbours_Å": {"Sc–Se": 2.65, "Sn–Se": 2.97}, "neighbours": {"Sc": "6 Se at 2.65 to 2.80 Å [ScSe₆ octahedron, angles 84 to 96°]", "Sn": "6 Se (2 at 2.97 and 4 at 2.98 Å) [SnSe₆ octahedron, angles 80 to 100°]", "Se1": "3 Sc (2 at 2.65 and 1 at 2.74 Å) and 1 Sn at 2.97 Å", "Se2": "3 Sc (1 at 2.69 and 2 at 2.80 Å) and 2 Sn at 2.98 Å"}, "shortest_distances_of_other_pairs_Å": {"Sc–Sn": 3.66, "Sc–Sc": 3.74, "Sn–Sn": 3.92}, "lowest_mixture_of_other_formulas": [{"formula": "Sc2Se3", "space_group": "Fddd", "share_of_atoms": 0.714, "formation_energy_eV_per_atom": -1.976, "structure_is_from": "the Materials Project"}, {"formula": "SnSe", "space_group": "Pnma", "share_of_atoms": 0.286, "formation_energy_eV_per_atom": -0.478, "structure_is_from": "the Materials Project"}], "energy_above_that_mixture_meV_per_atom": 64}, "structure": {"cell": {"a": 15.247, "b": 3.919, "c": 6.708, "beta": 114.23}, "sites": [["Sc", "4i", 0.2625, 0, 0.2759], ["Sn", "2a", 0, 0, 0], ["Se", "4i", 0.1352, 0, 0.4682], ["Se", "4i", 0.3539, 0, 0.0081]], "relaxed_in": "r²SCAN+rVV10", "before_relaxation": {"source": "a guess, made by putting other elements into a known structure and scaling its cell", "space_group": "C2/m", "cell": {"a": 15.4, "b": 3.98, "c": 6.855, "beta": 114.37}, "sites": [["Sc", "4i", 0.2581, 0, 0.2784], ["Sn", "2a", 0, 0, 0], ["Se", "4i", 0.1302, 0, 0.469], ["Se", "4i", 0.3551, 0, 0.013]]}}, "notes_on_the_results": {"notes": ["With a gap as narrow as this crystal's, r²SCAN+rVV10 can put the wrong valley lowest, as it does in Ge.", "Through its 6 Se, Sc shares a face with 1 Sn, edges with 6 Sc, and corners with 6 Sn. Through its 6 Se, Sn shares faces with 2 Sc, edges with 2 Sn, and corners with 12 Sc.", "Another structure of this formula, one built by analogy in space group Pnma, lies 31 meV per atom below the crystal. That structure has a formation energy of −1.515 eV per atom and 24.2 Å³ per atom, and is listed with 28 atoms in its primitive cell. On its own mesh of k-points, that structure's gap is 1.1 eV in r²SCAN+rVV10.", "No moments survive from a start with parallel spins.", "The band gap is indirect, from the zone-boundary point k = (1, 0, 0) to the zone-boundary point k = (0.5, 0.5, −0.5). The least direct gap lies at a point near k = (0.91, 0, −0.23). Here k is in the reciprocal axes of the conventional cell.", "In r²SCAN+rVV10, a gap as narrow as this crystal's is often half the real one, or less."], "on_the_method": {"known_error": "On compounds with a large volume per atom in our tests, it missed measured formation enthalpies by 0.06 eV per atom and volumes by 1.7% on average. Its competing phases and elements may have used any of our builds. Put on one zero, their energies agreed within 0.13 meV per atom in nine of ten, but about one magnetic run in fifty ended in another state."}}, "run_times": {"relaxation_and_ground_state": ["The learned potential PET-MAD, first guess at the structure, which DFT may not use (7 atoms): 13 s on 4 vCPUs (AMD EPYC).", "r²SCAN+rVV10 single point, 6 runs (7 atoms): from 6 s (60 k-points) to 14 s (288 k-points) on 4 vCPUs (AMD EPYC), summing to 62 s.", "r²SCAN+rVV10 relaxation (7 atoms, 120 k-points, 5 steps): 12 s on 16 vCPUs (AMD EPYC).", "r²SCAN+rVV10 single point with band energies (7 atoms, 135 k-points, bands at 204 k-points): 11 s on 16 vCPUs (AMD EPYC).", "r²SCAN+rVV10 single point with band energies, 2 runs (7 atoms, 135 k-points): 9 s (bands at 10 k-points) and 12 s (bands at 47 k-points) on 4 vCPUs (AMD EPYC).", "r²SCAN+rVV10+SOC single point with band energies (7 atoms, 60 k-points, bands at 12 k-points): 9 s on 16 vCPUs (AMD EPYC).", "Together these used 15 vCPU-minutes."]}}